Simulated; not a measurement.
{"formula": "Na4PdP2S8", "space_group": "P-1", "property": "refractive index and optical absorption", "method": {"name": "r²SCAN by independent particles, moved to HSE06's gap, without excitons, local fields, phonons or spin–orbit coupling", "program": "dft", "known_error": "In our tests on 54 crystals with direct gaps over 1.2 eV, it missed the refractive index measured below the gap by 3% on average, while Abbe numbers were about a quarter too high, and absorption near the edge was often only half the measured."}, "notes": ["The onsets share the error of HSE06's gap. In our tests on nine compounds of Pd, Pt or Ir without moments, none an oxide, fluoride or chloride, HSE06 missed the measured gap by 0.3 eV on average, either way.", "Coordinates of k are in the reciprocal axes of the conventional cell.", "The remaining notes are on the crystal's structure and ground state.", "The gap in r²SCAN is typically 20 to 30% too narrow, by our tests."], "structure": {"cell": {"a": 5.997, "b": 6.96, "c": 8.129, "alpha": 89.21, "beta": 87.77, "gamma": 88.42}, "sites": [["Na", "2i", 0.2514, 0.8288, 0.5532], ["Na", "2i", 0.2602, 0.398, 0.1379], ["Pd", "1a", 0, 0, 0], ["P", "2i", 0.1848, 0.2807, 0.7247], ["S", "2i", 0.1406, 0.7952, 0.2087], ["S", "2i", 0.2449, 0.5475, 0.8061], ["S", "2i", 0.2539, 0.2372, 0.4832], ["S", "2i", 0.3412, 0.0728, 0.8686]], "relaxed_in": "r²SCAN", "starting_structure": "a calculated one from the Open Quantum Materials Database"}, "values": {"refractive_index_at_long_wavelengths": 2.14, "electronic_permittivity": 4.59, "refractive_index_at_589_nm": 2.25, "refractive_index_at_589_nm_by_polarisation": {"at 35° from b": 2.11, "at 26° from a": 2.17, "at 44° from c": 2.45}, "birefringence_at_long_wavelengths": 0.262, "birefringence_at_589_nm": 0.346, "abbe_number": 13, "onset_of_direct_absorption_at_1_per_μm_eV": 2.98, "onset_above_band_gap_eV": 0.24, "onset_of_direct_absorption_at_10_per_μm_eV": 3.75, "direct_absorption_at_589_nm_per_μm": 0, "efficiency_of_an_ideal_solar_cell_0.5_μm_thick_by_direct_absorption_percent": 4.6}, "ground_state": {"method": "r²SCAN", "program": "dft", "energy_above_hull_meV_per_atom": 0, "magnetic_order": "none"}, "notes_on_the_results": {"notes": ["Every transition is moved up by 0.89 eV, which makes the least direct gap 2.77 eV, as in HSE06. The band gap in HSE06 is 2.74 eV, and without phonons nothing is absorbed between the two.", "The transition across r²SCAN's least direct gap, at a point near k = (0.45, −0.12, 0.11), is weak: its Kane energy 2|p|²/m is 0.02 eV, as a mean over polarisations. The first transition at that point whose mean Kane energy is 1 eV or more lies 1.11 eV higher.", "Some polarisation reaches 1 per μm at 2.95 eV, and at 3.03 eV all of them do, a spread of 0.09 eV. The first polarisation lies at 49° from c and the last at 41° from b, 86° apart.", "Up to 10 eV, the mean ε₂, smoothed by 0.1 eV, has peaks of 3.9 at 4.1 eV, 4.6 at 5.5 eV, 6.2 at 7.7 eV and 7.0 at 9.4 eV.", "Sunlight (AM1.5G) offers 3.7 mA/cm² above the band gap of 2.74 eV, of which a film 500 nm thick on a mirror, with no reflection at its front, absorbs 2.1. With only the radiative loss of a perfect absorber with that gap, a film's efficiency would be 4.6%."]}, "run_times": {"this_property": ["HSE06 single point with band energies (15 atoms, 36 k-points, bands at 10 k-points): 24 s on 16 vCPUs (AMD EPYC).", "r²SCAN single point with independent-particle optics (15 atoms, 48 k-points, 12-point k-mesh for the optics, 125 bands, k·p interpolation between the k-points): 62 s on 4 vCPUs (Intel Xeon).", "r²SCAN single point with independent-particle optics (15 atoms, 48 k-points, 1 k-point for the optics, 31 empty bands): 28 s on 4 vCPUs (AMD EPYC).", "Together these used 12 vCPU-minutes."]}}